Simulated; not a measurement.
{"formula": "AgInCr4S8", "space_group": "F-43m", "property": "effective masses", "method": {"name": "r²SCAN without spin–orbit coupling or phonons, as the bare bands' conductivity masses, averaged over each edge's carriers at 300 K", "program": "The DFT code and BoltzTraP2 26.3.1", "known_error": "We have no test on magnets or on bands as narrow as its holes', whose masses depend strongly on the functional, and whose real carriers often hop as small polarons."}, "notes": ["The distance to the next band is the least at one k-point, among the states within 0.1 eV of the edge.", "A density-of-states mass is that of one band with both spins which would hold as many carriers.", "Spin–orbit coupling on its heavy atoms can change the masses markedly.", "The moments are held in their order, which a real crystal may have lost at 300 K. Another order, even of nearly the same energy, can halve or double a heavy mass.", "Coordinates of k are in the reciprocal axes of the conventional cell.", "The remaining notes are on the crystal's structure and ground state.", "r²SCAN can choose the wrong magnetic order, or give one to a crystal that really has none."], "caution": "Some of these results are doubtful; see the notes after them.", "values": {"electron_mass_mₑ": 0.24, "electron_density_of_states_mass_mₑ": 0.14, "effective_density_of_conduction_states_at_300_K_per_cm3": 1.4e+18, "conduction_bottom_at": "Γ", "distance_to_the_next_conduction_band_of_its_spin_eV": 0.91, "distance_to_the_conduction_bottom_of_the_other_spin_eV": 0.59, "hole_mass_mₑ": 4.3, "hole_density_of_states_mass_mₑ": 12, "effective_density_of_valence_states_at_300_K_per_cm3": 9.9e+20, "valence_top_at": "near k = (0.39, 0.39, 0)", "distance_to_the_next_valence_band_of_its_spin_eV": 0.0, "distance_to_the_valence_top_of_the_other_spin_eV": 0.04}, "structure": {"cell": {"a": 10.245}, "sites": [["Ag", "4a", 0, 0, 0], ["In", "4c", 0.25, 0.25, 0.25], ["Cr", "16e", 0.6291, 0.6291, 0.6291], ["S", "16e", 0.3891, 0.3891, 0.3891], ["S", "16e", 0.8606, 0.8606, 0.8606]], "relaxed_in": "r²SCAN", "starting_structure": "a calculated one from the Materials Project"}, "ground_state": {"method": "r²SCAN", "program": "dft", "energy_above_hull_meV_per_atom": 0, "magnetic_order": "ferromagnetic"}, "notes_on_the_results": {"notes": ["HSE06 puts the valence top at Γ, so the holes' masses may differ from these.", "The gap of these bands, 0.72 eV, is well under HSE06's, 1.29, but HSE06 can overstate the gaps of such compounds, so either may be the nearer.", "The remaining notes are on the crystal's structure and ground state.", "The gap depends on the magnetic order: on the k-points of the final runs in r²SCAN, an order with opposed spins at +5.1 meV per Cr has a gap about 0.7 eV wider than the given order's.", "Without a U, the gap in r²SCAN of a compound with moments on an open d shell can be several times too narrow."]}, "run_times": {"this_property": ["r²SCAN single point with band energies, 6 runs (14 atoms, 6×6×6 k-mesh, spin-polarised): from 12 s (bands at 16 k-points) to 60 s (bands at 320 k-points) on 16 vCPUs (AMD EPYC), summing to 3.6 min.", "r²SCAN single point with band energies (14 atoms, 6×6×6 k-mesh, bands at 1 k-point, spin-polarised): 24 s on 4 vCPUs (AMD EPYC).", "BoltzTraP2, band interpolation and Boltzmann transport (14 atoms, 10 bands, 366 irreducible k-points): 9 s on 4 vCPUs (AMD EPYC).", "Together these used 60 vCPU-minutes."]}}